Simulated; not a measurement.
{"formula": "Ca2PdSi", "space_group": "R3m", "property": "one free layer's structure and bands, and the energy to peel it off the crystal", "method": {"name": "r²SCAN+rVV10", "program": "dft", "known_error": "In our tests its exfoliation energies lay within the wide scatter of measurements for three crystals and 35% under the one measurement for a fourth, and of gapless layers only graphene has been compared, whose work function it put 0.3 eV too low."}, "notes": ["Energies are for each Å² that the layer has in the crystal.", "The layer's values leave out spin–orbit coupling.", "The layer was relaxed with about 14 Å of vacuum between its images, keeping its symmetry, and wasn't tested for distortions or unstable vibrations. Its cell is converged to about 0.3% by its stress, with any steps made between relaxations in fixed cells.", "The space group and the ground state are the bulk crystal's, as are the sizes of the errors in the later notes, though their warnings about the method hold for the layer too."], "caution": "Some of these results are doubtful; see the notes after them.", "structure": {"free_layer": {"layer_group_in_its_standard_setting": "p-6m2", "cell": {"a": 4.293, "b": 4.293, "gamma": 120.0}, "columns": ["element", "x", "y", "height_Å"], "atoms": [["Ca", 0.0, 0.0, -1.735], ["Ca", 0.0, 0.0, 1.735], ["Pd", 0.3333, 0.6667, 0.0], ["Si", 0.6667, 0.3333, 0.0]], "relaxed_in": "r²SCAN+rVV10"}, "bulk_crystal": {"cell": {"a": 4.191, "c": 22.468}, "sites": [["Ca", "3a", 0, 0, 0], ["Ca", "3a", 0, 0, 0.1691], ["Pd", "3a", 0, 0, 0.4174], ["Si", "3a", 0, 0, 0.7516]], "relaxed_in": "r²SCAN+rVV10", "starting_structure": "a guess, made by putting other elements into a known structure and scaling its cell"}}, "values": {"exfoliation_energy_meV_per_Å2": 44.8, "exfoliation_energy_meV_per_atom": 171, "layer_band_gap_eV": 0.0, "layer_states_at_fermi_level_per_eV_per_atom": 0.49, "layer_work_function_eV": 2.77, "layer_magnetic_order": "none", "layer_thickness_between_outermost_nuclei_Å": 3.47, "layer_strain_when_freed_percent": 2.4, "layer_spacing_in_the_crystal_Å": 7.49, "shortest_contact_between_layers_Å": 4.41}, "ground_state": {"method": "r²SCAN+rVV10", "program": "dft", "energy_above_hull_meV_per_atom": 101, "magnetic_order": "none"}, "notes_on_the_results": {"notes": ["Those differ slightly, which adds to the error of any difference between the runs, and can by itself fail a check.", "The shortest contact between the crystal's layers is Ca–Ca, which may be partly a chemical bond, unlike those in the van der Waals crystals of our tests.", "The remaining notes are on the crystal's structure and ground state.", "Another structure of this formula, one from Alexandria in space group P2_1/m, lies 39 meV per atom below the crystal."]}, "run_times": {"this_property": ["r²SCAN+rVV10 single point (4 atoms, 1,521 k-points): 31 s on 4 vCPUs (AMD EPYC).", "r²SCAN+rVV10 single point (4 atoms, 1,521 k-points): 25 s on 16 vCPUs (AMD EPYC).", "r²SCAN+rVV10 single point, 4 runs (4 atoms, 169 k-points, cell with vacuum): from 12 s to 3.2 min (spin-polarised) on 4 vCPUs, summing to 4.8 min.", "r²SCAN+rVV10 relaxation in a fixed cell, 4 runs (4 atoms, 169 k-points, cell with vacuum): from 29 s (3 steps) to 45 s (5 steps) on 4 vCPUs (AMD EPYC), summing to 2.3 min.", "r²SCAN+rVV10 single point with band energies (4 atoms, 169 k-points, bands at 90 k-points, cell with vacuum): 25 s on 4 vCPUs (AMD EPYC).", "Together these used 39 vCPU-minutes."]}}